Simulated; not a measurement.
{"formula": "BaInGa", "space_group": "P4/nmm", "property": "relaxed structure and formation energy", "method": {"name": "r²SCAN", "program": "dft", "known_error": "On alloys and other crystals with few anions or none in our tests, it missed measured formation enthalpies by 0.05 eV per atom and volumes by 1.5% on average. Its competing phases and elements may have used any of our builds. Put on one zero, their energies agreed within 0.13 meV per atom in nine of ten, but about one magnetic run in fifty ended in another state."}, "notes": ["A learned potential took the relaxation's first steps, and DFT finished it. No distortion of lower symmetry was looked for, except any that an order of spins or orbitals brings, so the crystal may be unstable against one.", "The hull is built from a list of measured and predicted phases of these elements, in the same method. Most of those were relaxed by a learned potential and then loosely by DFT, which in a few left the potential's cell as it was.", "The states at the Fermi level are averaged over about 0.1 eV.", "The formation energy is relative to bcc Ba, tetragonal In and α-Ga."], "values": {"formation_energy_eV_per_atom": -0.54, "energy_above_hull_meV_per_atom": 76, "cohesive_energy_eV_per_atom": 2.97, "band_gap_eV": 0.0, "states_at_fermi_level_per_eV_per_atom": 0.15, "unenhanced_sommerfeld_coefficient_mJ_per_K2_per_mol_of_atoms": 0.35, "density_g_per_cm3": 5.79, "volume_Å3_per_atom": 30.77, "magnetic_order": "none", "dimensions_of_bonding": 3, "is_polar": false, "nearest_neighbours_Å": {"In–Ga": 2.95, "Ba–Ga": 3.48}, "neighbours": {"Ba": "5 Ga (4 at 3.48 and 1 at 3.79 Å), 4 In at 3.56 Å and 4 Ba at 4.43 Å [1 more Ga at 4.39 Å]", "In": "4 Ga at 2.95 Å, 4 In at 3.36 Å and 4 Ba at 3.56 Å [distorted cuboctahedron]", "Ga": "4 In at 2.95 Å and 5 Ba (4 at 3.48 and 1 at 3.79 Å)"}, "lowest_mixture_of_other_formulas": [{"formula": "BaGa2", "space_group": "P6/mmm", "share_of_atoms": 0.5, "formation_energy_eV_per_atom": -0.577, "structure_is_from": "the Materials Project"}, {"formula": "BaIn2", "space_group": "Imma", "share_of_atoms": 0.5, "formation_energy_eV_per_atom": -0.655, "structure_is_from": "the Materials Project"}], "energy_above_that_mixture_meV_per_atom": 76}, "structure": {"origin_choice": 2, "cell": {"a": 4.749, "c": 8.186}, "sites": [["Ba", "2c", 0.25, 0.25, 0.3234], ["In", "2a", 0.75, 0.25, 0], ["Ga", "2c", 0.25, 0.25, 0.7868]], "relaxed_in": "r²SCAN", "before_relaxation": {"source": "a calculated one from the Alexandria database", "space_group": "P4/nmm", "origin_choice": 2, "cell": {"a": 4.801, "c": 8.205}, "sites": [["Ba", "2c", 0.25, 0.25, 0.3241], ["In", "2a", 0.75, 0.25, 0], ["Ga", "2c", 0.25, 0.25, 0.7834]]}}, "notes_on_the_results": {"notes": ["Another structure of this formula, one from the Materials Project in space group C2/m, lies 42 meV per atom below the crystal. That structure has a formation energy of −0.582 eV per atom and 29.1 Å³ per atom, and is listed with 6 atoms in its primitive cell. On its own mesh of k-points, that structure's gap is zero in r²SCAN.", "No moments survive from a start with parallel spins.", "It has no gap, as the valence and conduction bands overlap, by at least 0.64 eV."]}, "run_times": {"relaxation_and_ground_state": ["The learned potential PET-MAD, first guess at the structure, which DFT may not use (6 atoms): 10 s on 4 vCPUs (AMD EPYC).", "r²SCAN single point, 4 runs (6 atoms): from 8 s (75 k-points, spin-polarised) to 14 s (486 k-points) on 4 vCPUs (Intel Xeon), summing to 43 s.", "r²SCAN relaxation (6 atoms, 192 k-points, 5 steps): 14 s on 4 vCPUs (Intel Xeon).", "r²SCAN relaxation (6 atoms, 486 k-points, 4 steps): 10 s on 16 vCPUs (Intel Xeon).", "r²SCAN single point with band energies, 3 runs (6 atoms, 294 k-points): from 10 s (bands at 11 k-points) to 18 s (bands at 126 k-points) on 4 vCPUs (Intel Xeon), summing to 40 s.", "r²SCAN single point with band energies (6 atoms, 294 k-points, bands at 380 k-points): 10 s on 16 vCPUs (Intel Xeon).", "Together these used 12 vCPU-minutes."]}}